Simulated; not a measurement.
{"fragment": "Ir(acac)(CO)2", "formula": "IrC7H7O4", "covered_by": "NH*, 6 in the cell, or 3.7 a nm²", "abbreviations": {"acac": "acetylacetonate, C5H7O2"}, "face": "Ir(111)", "about": "Part of a network of reactions for the thermal atomic layer deposition of Ir on itself. The slab was cut from the crystal at rev-vdW-DF2's lattice (a = 3.859 Å), and is 11.1 Å thick, with its lowest 67% of atoms held. In rev-vdW-DF2's tests of this slab with Cl, CO and an adatom, a finer k-mesh than the energies' moved an energy of adsorption by up to 0.02 eV (1.0%), a wider cell (where the site was the same) by 0.05 eV (2.3%), and more held layers by 0.06 eV (2.9%), where the percentages are of those energies' mean size.", "method": "Plane-wave PAW DFT in our DFT code. rev-vdW-DF2 made the structures and vibrations, from starts that learned potentials proposed, and r²SCAN+rVV10, optB88-vdW and RPBE are single points on those structures. optB88-vdW is close kin to rev-vdW-DF2, so their agreement shows little. RPBE has no dispersion, so it binds large fragments too weakly, to the slab and to each other. A star marks what is adsorbed. Energies are electronic, with no zero-point energy unless they say so. PET-MAD ran with D3 dispersion. The slab is Ir150, with its lowest 100 atoms held, in a cell of 1.61 nm² by 30 Å, with a dipole correction. Its k-mesh is 2×2 shifted for structures and 3×3 shifted for energies, which are extrapolated from a Gaussian smearing of 0.2 eV. Each energy had a search for lower electronic states. rev-vdW-DF2's also tested for a magnet, and the other methods have spin only where it found one. In a bond or a structure the slab's atoms are marked (s) and the layer's (l), and z is from the slab's highest atom under the layer alone. Atoms count as bonded within 1.22 times the sum of their covalent radii plus 0.1 Å, and hollows of different stacking aren't told apart. Wavenumbers are with the slab held still, so by the reduced mass the stretch of a bond to one of its atoms is too low, by up to about half where that atom is much the lighter. The layer is held still too, so the stretch of a heavy atom's bond to one of its light atoms can be several times too low. The layer's copies are spectators, and whatever the equation names is added to them. Every structure has that same count, which stay whole on the slab but are arranged anew, and its energy is taken against the layer alone, as its own search arranged it, which needn't be the lowest way. What is added can squeeze the spectators into the rest of a small cell, which can cost more than on a wide face at this coverage. Only a metal atom that is added, bare or in a complex, may bond to spectators, and not if one of its ligands is their like. Any other bond to one counts as another species, and so as another step. Whether such a layer would form, or last at a process's temperature, isn't tested here.", "the_layer_alone_in_rev-vdW-DF2": {"copies_by_their_bonds": {"N to 3 Ir": 6}}, "known_errors": ["Against 9 binding energies of H, O and small molecules on Ru, Rh and Ir, derived from measurements, the mean absolute error was 0.33 eV (29% of the mean size) in rev-vdW-DF2, 0.49 (43%) in r²SCAN+rVV10, 0.33 (29%) in optB88-vdW and 0.29 (25%) in RPBE. In rev-vdW-DF2, all of them were too strong. RPBE's error is mostly that of NH₃ and two alkanes, which it binds too weakly or not at all. In rev-vdW-DF2, 7 differences between them of over 0.2 eV (0.61 on average) were 25% off, and 100% had the right sign. So rev-vdW-DF2 missed our pass mark (0.2 eV and 25%, with differences under 50% off and 85% right in sign). Trends between faces are barely tested. No measured case had a halogen, a precursor or a large ligand, or was on Mo or a compound.", "In all 26 whole reactions that were checked against tabulated enthalpies (of metal halides, carbonyls and RuO₄), all four methods put the way from the gaseous precursor to the film too far uphill, by a mean 1.6 to 1.9 eV a molecule (47% to 57% of the mean size). Their spread doesn't show this error, and how it's shared among the steps is unknown.", "That check is of clean faces. Among spectators only two values were checked, water's binding among O on Ru and CO's barrier to burning among O on Rh (with 0.44 of a layer, against the measured 0.5), and the mean absolute error was 0.18 eV (20% of the mean size) in rev-vdW-DF2, 0.33 (37%) in r²SCAN+rVV10, 0.18 (21%) in optB88-vdW and 0.27 (30%) in RPBE. These are too few for a pass.", "A lower arrangement may exist. A fragment that is no step's reactant has seldom had such a start.", "Of 161 random states and tops on covered faces, a search twice as long from another seed found one lower by over 0.1 eV for 29 (18%), by 1.12 eV at most, and only a higher one for 25. It found one for 1 of the 2 that had none.", "In 14 random cases with no spin in the narrower cells, VASP's r²SCAN+rVV10 gave the saddles' heights over their two ends within 0.008 eV of this program's on average (1.0% of their mean size), and 0.04 eV at worst."], "search": "The learned potential PET-MAD relaxed 56 starts, and then 32 changes to the lowest. The starts brought the free molecule down onto the layer or into a hole in it, or took its poses from the clean face, so a lower form may lie behind a barrier. Another learned potential relaxed the lowest again. DFT relaxed 7 of the proposed structures. The given state is from one that was taken from the path of a step.", "reaction": "Ir(acac)(CO)2(g) → Ir(acac)(CO)2*", "its_energy_eV": {"covered": {"rev-vdW-DF2": -2.62, "r²SCAN+rVV10": -3.19, "optB88-vdW": -2.67, "RPBE": -0.41, "range": "2.78 eV, 125% of their mean size (0.57 eV without RPBE)", "signs": "agree"}, "clean": {"rev-vdW-DF2": -2.99, "r²SCAN+rVV10": -3.57, "optB88-vdW": -3.0, "RPBE": -0.96}}, "rise_from_the_clean_face_eV": {"rev-vdW-DF2": 0.36, "r²SCAN+rVV10": 0.38, "optB88-vdW": 0.33, "RPBE": 0.55, "range": "0.22 eV, 54% of their mean size (0.05 eV without RPBE)", "signs": "agree"}, "entrance": "PET-MAD pressed the molecule through the layer onto the slab and lifted it off in several ways, and DFT relaxed only the highest point of the lowest one or two, with the height of its centre held and springs that keep its bonds from stretching far, which can raise it. A point whose layer then moved by over 0.8 Å is passed over, so the easiest way in may be lower. It lay 2.6 Å from the slab, and at -0.68 eV against the free molecule in rev-vdW-DF2. So no clear barrier over the gas was seen, but the potential may hide one further in.", "in_rev-vdW-DF2": {"bonded": "Ir to 3 Ir; C to 1 Ir (×2)", "bonded_on_the_clean_face": "Ir to 3 Ir; C to 1 Ir (×2)", "bonds_to_the_slab_Å": {"Ir1–Ir(s)": [2.63, 2.71, 2.72], "C16–Ir(s)": [1.96], "C18–Ir(s)": [1.96]}, "own_bonds_Å": {"C2–C6": 1.5, "Ir1–O7": 2.06, "C6–O7": 1.29, "C6–C8": 1.4, "C8–C10": 1.4, "C10–C11": 1.5, "Ir1–O15": 2.06, "C10–O15": 1.29, "Ir1–C16": 2.04, "C16–O17": 1.19, "Ir1–C18": 2.04, "C18–O19": 1.19}, "bader_charge_e": -0.37, "bader_charges_e": {"Ir1": 0.73, "C2": 0.01, "C6": 0.73, "O7": -1.07, "C8": -0.04, "C10": 0.73, "C11": 0.01, "O15": -1.07, "C16": 0.8, "O17": -1.1, "C18": 0.8, "O19": -1.1}, "work_function_eV": {"the_layer_alone": 4.24, "with_it": 4.19}, "wavenumbers_cm-1": "42 54 67 70 71 91 97 112 131 150 154 174 177 223 228 232 255 267 415 427 431 445 455 496 503 522 544 595 635 673 776 926 937 1000 1009 1013 1014 1179 1260 1338 1341 1363 1408 1416 1425 1434 1512 1517 1764 1782 2899 2908 2993 2993 3040 3050 3103", "to_the_nearest_spectators_Å": ["H3–H(l) 2.80", "C11–H(l) 3.04", "C18–N(l) 3.35"], "structure_Å": "Ir1 0.00 0.00 2.16; C2 -1.48 3.69 3.86; H3 -1.53 4.22 2.89; H4 -2.35 3.97 4.46; H5 -0.55 4.00 4.37; C6 -1.43 2.22 3.56; O7 -0.30 1.82 3.08; C8 -2.56 1.42 3.79; H9 -3.43 1.91 4.22; C10 -2.63 0.04 3.59; C11 -3.88 -0.72 3.93; H12 -4.35 -1.07 2.99; H13 -4.60 -0.10 4.48; H14 -3.63 -1.61 4.52; O15 -1.70 -0.71 3.09; C16 0.53 -1.97 2.05; O17 0.80 -2.70 2.94; C18 1.96 0.56 2.06; O19 2.73 0.71 2.95; Ir(s) -1.14 0.67 -0.11; Ir(s) 0.29 -1.76 0.12; Ir(s) 1.68 0.65 0.12; H(l) -1.02 6.90 2.26; H(l) -5.19 1.42 2.21; N(l) 1.62 3.79 1.20"}, "run_times": ["a search for a fragment's layers with the learned potential PET-MAD (200 atoms): 5,851 s on 16 vCPUs (AMD EPYC).", "anneals by molecular dynamics, and relaxations with a learned potential, and not DFT (162 atoms): 202 s on one shared H100.", "relaxations with a learned potential, and not DFT, 2 runs (162 to 181 atoms): 1 to 3 s each on one shared H100.", "rev-vdW-DF2 relaxation of a slab in our DFT code, 12 runs (162 to 181 atoms): 180 to 1,882 s each on 16 vCPUs (AMD EPYC, Intel Xeon).", "a run of our DFT code that needed more memory, 4 runs (162 to 181 atoms): 268 to 478 s each on 16 vCPUs (AMD EPYC, Intel Xeon).", "rev-vdW-DF2 single point on a slab in our DFT code, with a search for lower electronic states, 4 runs (162 to 181 atoms): 749 to 1,180 s each on 32 vCPUs (AMD EPYC).", "a search for a fragment's poses with the learned potential PET-MAD (169 atoms): 3,458 s on 16 vCPUs (AMD EPYC).", "a search for a fragment's poses among spectators with the learned potential PET-MAD (181 atoms): 2,163 s on 16 vCPUs (AMD EPYC).", "r²SCAN+rVV10 single point on a slab in our DFT code, with a search for lower electronic states, 3 runs (162 to 181 atoms): 605 to 1,066 s each on 16 vCPUs (AMD EPYC).", "optB88-vdW single point on a slab in our DFT code, with a search for lower electronic states, 3 runs (162 to 181 atoms): 221 to 419 s each on 16 vCPUs (AMD EPYC).", "RPBE single point on a slab in our DFT code, with a search for lower electronic states, 3 runs (162 to 181 atoms): 182 to 585 s each on 16 vCPUs (AMD EPYC, Intel Xeon).", "rev-vdW-DF2 single point on a slab in our DFT code, with a search for lower electronic states (162 atoms): 107 s on 16 vCPUs (AMD EPYC).", "rev-vdW-DF2 force constants of an adsorbate by finite differences in our DFT code, 4 runs (181 atoms): 1,791 to 4,524 s each on 16 vCPUs (AMD EPYC, Intel Xeon).", "rev-vdW-DF2 relaxation with a molecule's height held in our DFT code, with the learned potential PET-MAD choosing the steps (181 atoms): 2,140 s on 16 vCPUs (Intel Xeon)."]}